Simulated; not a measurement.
{"formula": "SrHfO3", "space_group": "Pnma", "property": "surface energy and band edges", "of": {"face": "(0 1 0)", "terminations": ["SrO, with O at 1.74 Å beneath it as cut", "O, with Hf at 0.30 Å beneath it as cut"]}, "method": {"name": "r²SCAN on a slab, with HSE06 for the band edges that are marked so", "program": "dft", "known_error": "In our tests on ten faces, ionisation energies were on average 0.4 eV off in HSE06 and 0.8 in r²SCAN, and up to 1.1 and 1.7 too low (MgO), and seven faces' affinities 0.3 and 0.4 eV off on average, and up to 0.9 and 1.2; the surface energy is untested."}, "notes": ["The band edges are the crystal's own, and leave out the face's states in the gap, which either side may hold.", "The cut breaks 17.9 Sr–O (2.56 to 2.89 Å) and 6.0 Hf–O (2.08 Å) bonds per nm², for the two new faces together.", "The slab's two sides differ, so its energy and stress are their means, and any pair of numbers is in the order of the terminations.", "The slab is bare and stoichiometric. A learned potential (PET-OMat) chose its cut and starting positions, from which r²SCAN relaxed it, with its middle held. A reconstruction may have been missed.", "The remaining notes are on the crystal's structure and ground state.", "The gap in r²SCAN is typically 20 to 30% too narrow, by our tests.", "With spin–orbit coupling a gap in r²SCAN is usually too narrow, so it needn't be nearer the real one than the gap without."], "values": {"mean_surface_energy_J_per_m2": 1.32, "ionisation_energy_eV": [4.37, 6.07], "electron_affinity_eV": [-0.41, 1.29], "ionisation_energy_hse06_eV": [5.1, 6.69], "electron_affinity_hse06_eV": [-0.76, 0.84], "filled_surface_states_above_valence_top_eV": 0.97, "mean_tensile_surface_stress_averaged_over_directions_N_per_m": 1.1, "outer_atoms_move_out_from_slab_middle_A": [{"Sr": -0.15, "O": 0.0}, {"O": -0.14}]}, "structure": {"cell": {"a": 5.798, "b": 8.164, "c": 5.769}, "sites": [["Sr", "4c", 0.0264, 0.25, 0.4943], ["Hf", "4a", 0, 0, 0], ["O", "4c", 0.4848, 0.25, 0.5696], ["O", "8d", 0.2178, 0.5365, 0.7176]], "relaxed_in": "r²SCAN", "starting_structure": "a calculated one from the Materials Project", "slab": {"atoms": 60, "thickness_A": 24.5, "surface_cell": {"a": 5.77, "b": 5.8, "gamma": 90.0}}}, "ground_state": {"method": "r²SCAN", "program": "dft", "energy_above_hull_meV_per_atom": 0, "magnetic_order": "none"}, "notes_on_the_results": {"notes": ["The slab's lowest empty level lies 1.0 eV below the crystal's conduction band. It isn't counted as a state of the face, since it is bound by under 0.7 eV, if at all, and so probably spreads into the vacuum.", "The values leave out spin–orbit coupling, which takes the crystal's gap from 4.78 to 4.67 eV, and can move both band edges."]}, "run_times": {"this_property": ["The learned potential PET-OMat, first guess at the structure, which DFT may not use (20 atoms): 11 s on 4 vCPUs (AMD EPYC).", "The learned potential PET-OMat, screening and relaxations of candidate slabs, 3 runs (at most 128 atoms): from 65 s (1 face) to 6.4 min (12 faces) on 16 vCPUs, summing to 9.1 min.", "r²SCAN single point, 5 runs (cell with vacuum): from 58 s (40 atoms, 16 k-points) to 2.4 min (60 atoms, 16 k-points) on 16 vCPUs, summing to 7.0 min.", "r²SCAN single point, 8 runs: from 9 s (20 atoms, 60 k-points) to 78 s (40 atoms, 12 k-points, cell with vacuum) on 4 vCPUs (AMD EPYC), summing to 5.6 min.", "r²SCAN relaxation in a fixed cell, 6 runs (cell with vacuum): from 94 s (40 atoms, 6 k-points, 5 steps) to 5.6 min (60 atoms, 9 k-points, 8 steps) on 16 vCPUs, summing to 21 min.", "r²SCAN single point with band energies, 3 runs (60 atoms, cell with vacuum): from 3.4 min (16 k-points, bands at 28 k-points) to 4.5 min (12 k-points, bands at 22 k-points) on 16 vCPUs (AMD EPYC), summing to 12 min.", "r²SCAN single point with band energies, 2 runs (20 atoms, bands at 1 k-point): 8 s (24 k-points) and 10 s (36 k-points) on 4 vCPUs.", "HSE06 single point with band energies (20 atoms, 24 k-points, bands at 2 k-points): 49 s on 16 vCPUs (AMD EPYC).", "HSE06 single point, 3 runs (40 atoms, cell with vacuum): from 8.8 min (9 k-points) to 9.4 min (6 k-points) on 16 vCPUs, summing to 27 min.", "Together these used 21 vCPU-hours.", "These runs were for 3 cuts of its faces together."]}}